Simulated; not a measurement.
{"formula": "Y3FeC4", "space_group": "Immm", "property": "orbital make-up of the electronic states", "method": {"name": "r²SCAN, with Löwdin's projections of the states", "program": "our DFT code", "known_error": "In our tests on 61 crystals, our DFT code and VASP agreed within 0.05 eV on a centre and 1 point on a share nine times in ten, but another choice of orbitals often changes a share by 10 to 60% of itself, and typically moves a centre by 0.1 eV, or by 0.3 for an early metal's d and 0.7 for a metal's p."}, "notes": ["Our DFT code projects the states on free atoms' orbitals, made orthogonal by Löwdin's method, and our own script averages over energy, so counts and shares are approximate.", "A shell's centre is the mean energy of the middle 80% of its filled states, over all its element's atoms, and its marks are the means around their 10% and 90% points. Its count includes its share of the bonds, so a formally empty shell has one too.", "Energies are from the Fermi level, and states are counted down to −12 eV, or −17 for Y 4d and C 2p. A shell may have gaps between its marks, so its centre is a mean and needn't be a level. Weight in a distant band can pull a mark far out, and the centre too.", "Densities of states are of both spins, and are converged to about 5%, except beside narrow peaks and in dips. Those at the Fermi level are averaged over about 0.1 eV, so beside a steep edge they take in its tail.", "The rest of the states lies in shells that aren't named, such as most elements' outer s, or in no orbital, as between the atoms. Most metals' empty p shells aren't projected on, so their neighbours' counts and shares take in part of that weight.", "The d shell of Y is wide enough to take in part of the neighbours' states, so its weight in the filled states and at the Fermi level can be too high.", "The remaining notes are on the crystal's structure and ground state.", "r²SCAN puts the magnetic metals Cr, Fe and Co too low in energy beside many of their compounds, so one that has been made can seem unstable, most of all where that element is among its competing phases.", "r²SCAN can give a metal moments that are too large, or that the real one lacks, and can choose the wrong order."], "values": {"filled_shells": {"Y 4d": {"electrons_per_atom": 2.0, "centre_eV": -3.16, "lower_mark_eV": -9.7, "upper_mark_eV": -0.6}, "Fe 3d": {"electrons_per_atom": 6.5, "centre_eV": -3.07, "lower_mark_eV": -5.1, "upper_mark_eV": -1.0}, "C 2p": {"electrons_per_atom": 3.3, "centre_eV": -4.3, "lower_mark_eV": -8.8, "upper_mark_eV": -1.1}}, "states_at_the_fermi_level_per_eV_per_atom": 0.28, "mean_states_per_eV_per_atom_in_ranges_from_the_fermi_level": {"−1.5 to 0 eV": 0.46, "−0.3 to 0 eV": 0.2, "0 to 0.3 eV": 0.43, "0 to 1.5 eV": 0.46}, "shares_at_the_fermi_level_percent": {"Y 4d": 45, "Fe 3d": 30, "C 2p": 20, "the rest": 4}, "states_at_the_fermi_level_per_eV_per_atom_of_its_element": {"Y 4d": 0.33, "Fe 3d": 0.68, "C 2p": 0.11}}, "structure": {"cell": {"a": 3.771, "b": 4.562, "c": 12.834}, "sites": [["Y", "2a", 0, 0, 0], ["Y", "4j", 0.5, 0, 0.3141], ["Fe", "2c", 0.5, 0.5, 0], ["C", "8l", 0, 0.3413, 0.3778]], "relaxed_in": "r²SCAN", "starting_structure": "a calculated one from the Alexandria database"}, "ground_state": {"method": "r²SCAN", "program": "our DFT code", "energy_above_hull_meV_per_atom": 120, "magnetic_order": "antiferromagnetic"}, "notes_on_the_results": {"notes": ["Within 1.5 eV of the Fermi level the density of states, per eV and atom and averaged over about 0.1 eV, is highest (0.61) at −1.30 eV. It stays above half of that from −2.33 to −0.33 eV, which reaches beyond those 1.5 eV. Within 1.5 eV of the Fermi level it is lowest (0.18) at −0.15 eV."]}, "run_times": {"this_property": ["Our DFT code, r²SCAN single point with density of states (16 atoms, 400 k-points, 2,592-point k-mesh for the density of states, spin-polarised): 1.8 min on 16 vCPUs (Intel Xeon)."]}}